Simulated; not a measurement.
{"formula": "CaNiP2O7", "space_group": "P-1", "property": "surface energy and band edges", "of": {"face": "(0 0 1)", "termination": "half a plane of O, with half a plane of O at 0.32 Å and Ca at 0.72 Å beneath it as cut"}, "method": {"name": "r²SCAN+U (U = 2.4 eV on Ni) on a slab, with HSE06 for the band edges that are marked so", "program": "dft", "known_error": "Magnets with a gap are untested, and on ten faces of other crystals ionisation energies were on average 0.8 eV too low in r²SCAN and 0.4 eV off in HSE06, and up to 1.7 and 1.1 too low. No slab in those tests had a U."}, "notes": ["The slab was started in the crystal's magnetic order, and no other was tried at the face.", "The band edges are the crystal's own, and leave out the face's states in the gap.", "The moments are sizes, for each element's outermost atoms, however deep those lie. Each is within a sphere whose radius is about 0.4 of its atom's shortest bond, so a change in that bond at the face changes the value by that alone.", "The cut isn't flat, but goes round some atoms.", "The cut breaks 15.4 Ca–O (2.31 to 2.64 Å) and 5.1 Ni–O (2.20 Å) bonds per nm², for the two new faces together.", "With a U, the d or f electrons at a face may have several states, and no other was sought.", "The slab is bare and stoichiometric. A learned potential (PET-OMat) chose its cut and starting positions, from which r²SCAN+U relaxed it, with its middle held. A reconstruction may have been missed.", "The remaining notes are on the crystal's structure and ground state.", "In our tests on oxides of divalent Mn or Ni, the gap in r²SCAN with a U was mostly too narrow, by up to 1.8 eV.", "r²SCAN+U can choose the wrong magnetic order, or give one to a crystal that really has none."], "caution": "Some of these results are doubtful; see the notes after them.", "values": {"surface_energy_J_per_m2": 0.59, "ionisation_energy_eV": 8.5, "electron_affinity_eV": 4.29, "ionisation_energy_hse06_eV": 9.3, "electron_affinity_hse06_eV": 3.8, "gap_at_face_eV": 3.43, "filled_surface_states_above_valence_top_eV": 0.78, "tensile_surface_stress_averaged_over_directions_N_per_m": 0.9, "outer_atoms_move_out_from_slab_middle_A": {"O": -0.31}, "moment_within_spheres_of_topmost_atoms_μB": {"Ni": 1.71}, "their_moment_within_spheres_in_the_crystal_μB": {"Ni": 1.74}}, "structure": {"cell": {"a": 6.498, "b": 6.474, "c": 6.453, "alpha": 80.73, "beta": 83.99, "gamma": 68.14}, "sites": [["Ca", "2i", 0.2562, 0.2799, 0.4102], ["Ni", "2i", 0.2179, 0.9071, 0.8596], ["P", "2i", 0.2396, 0.7896, 0.3663], ["P", "2i", 0.3409, 0.3603, 0.8889], ["O", "2i", 0.1259, 0.9612, 0.1814], ["O", "2i", 0.1092, 0.6504, 0.473], ["O", "2i", 0.1884, 0.596, 0.9135], ["O", "2i", 0.25, 0.2212, 0.783], ["O", "2i", 0.3156, 0.8988, 0.5229], ["O", "2i", 0.4522, 0.2296, 0.0914], ["O", "2i", 0.459, 0.6075, 0.2756]], "relaxed_in": "r²SCAN+U (U = 2.4 eV on Ni)", "starting_structure": "a calculated one from the Materials Project", "slab": {"atoms": 132, "thickness_A": 19.1, "surface_cell": {"a": 6.5, "b": 12.13, "gamma": 82.1}}}, "ground_state": {"method": "r²SCAN+U", "program": "dft", "energy_above_hull_meV_per_atom": 6, "magnetic_order": "antiferromagnetic"}, "notes_on_the_results": {"notes": ["Relaxing moves Ca atoms by up to 1.1 Å, so the values are of a face that has rearranged, and may no longer end as it was cut.", "The surface stress isn't converged with thickness: a thinner slab gives 1.2 N/m.", "The remaining notes are on the crystal's structure and ground state.", "The crystal's relaxation moved far from the starting structure."]}, "run_times": {"this_property": ["The learned potential PET-OMat, first guess at the structure, which DFT may not use (44 atoms): 19 s on 4 vCPUs (AMD EPYC).", "The learned potential PET-OMat, screening and relaxations of candidate slabs, 4 runs: from 4.0 min (at most 96 atoms, 1 face) to 17 min (at most 200 atoms, 9 faces) on 16 vCPUs (AMD EPYC), summing to 35 min.", "r²SCAN+U relaxation in a fixed cell, 6 runs (spin-polarised, cell with vacuum): from 68 s (88 atoms, 4 k-points, 6 steps) to 5.1 min (220 atoms, 4 k-points, 6 steps) on 16 vCPUs (AMD EPYC), summing to 17 min.", "r²SCAN+U single point, 12 runs (spin-polarised): from 29 s (88 atoms, 2 k-points, cell with vacuum) to 4.9 min (220 atoms, 6 k-points, cell with vacuum) on 16 vCPUs (AMD EPYC), summing to 18 min.", "r²SCAN+U single point with band energies, 5 runs (spin-polarised): from 16 s (44 atoms, 12 k-points, bands at 1 k-point) to 11 min (220 atoms, 6 k-points, bands at 14 k-points, cell with vacuum) on 16 vCPUs (AMD EPYC), summing to 21 min.", "HSE06 single point with band energies (44 atoms, 12 k-points, bands at 3 k-points, spin-polarised): 90 s on 16 vCPUs (AMD EPYC).", "HSE06 single point, 3 runs (spin-polarised, cell with vacuum): from 3.2 min (88 atoms, 2 k-points) to 13 min (132 atoms, 4 k-points) on 16 vCPUs (AMD EPYC), summing to 22 min.", "Together these used 30 vCPU-hours.", "These runs were for 3 cuts of its faces together."]}}